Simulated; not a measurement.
{"formula": "Ba2CuAu6Ge", "space_group": "R-3m", "property": "Bader charges", "method": {"name": "r²SCAN, with Bader's analysis of the density", "program": "our DFT code", "known_error": "In our tests on over 100 crystals, our DFT code's and VASP's mean charges of an element differed by 0.01 e in the median, and by about 0.3 e at most, in perchlorates, where our DFT code's match a calculation with all the electrons."}, "notes": ["A Bader charge is not an oxidation state: in a salt it's usually smaller, and in an alloy it also counts how the atoms share the space.", "Our own script averages the atoms' charges, and gives any maximum of the density on a bond between two like atoms of a non-metal or metalloid to those atoms.", "Electrons between the atoms, as in an electride, count as an atom's unless the density has a maximum there.", "The values leave out spin–orbit coupling."], "structure": {"cell": {"a": 6.842, "c": 17.838}, "sites": [["Ba", "6c", 0, 0, 0.2815], ["Cu", "3a", 0, 0, 0], ["Au", "18h", 0.1402, 0.8598, 0.1068], ["Ge", "3b", 0, 0, 0.5]], "relaxed_in": "r²SCAN", "starting_structure": "a calculated one from the Alexandria database"}, "values": {"mean_charges_e": {"Ba": 1.42, "Cu": 0.25, "Au": -0.6, "Ge": 0.5}, "mean_basin_volumes_Å3": {"Ba": 27.4, "Cu": 13.1, "Au": 26.4, "Ge": 14.6}}, "ground_state": {"method": "r²SCAN", "program": "our DFT code", "energy_above_hull_meV_per_atom": 66, "magnetic_order": "none"}, "notes_on_the_results": {"notes": ["The remaining notes are on the crystal's structure and ground state.", "The crystal's relaxation began in space group C2/m with 10 atoms in the primitive cell, and ended within 0.03 Å of the higher symmetry of space group R-3m."]}, "run_times": {"this_property": ["Our DFT code, r²SCAN single point with Bader charges (10 atoms, 384 k-points): 31 s on 16 vCPUs (Intel Xeon)."]}}